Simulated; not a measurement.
{"formula": "Na3BiPu2Se6", "space_group": "C2/m", "property": "refractive index and optical absorption", "method": {"name": "r²SCAN+rVV10 by independent particles, moved to HSE06's gap, without excitons, local fields, phonons or spin–orbit coupling", "program": "dft", "known_error": "We have no test on magnets, and in our tests on 54 other crystals with direct gaps over 1.2 eV, it missed the refractive index measured below the gap by 3% on average."}, "notes": ["Spin–orbit coupling, which is left out, splits a partly filled f shell, and may change the gap and this spectrum markedly.", "The onsets share the error of HSE06's gap. We have no test on such magnets, and in our tests on four magnetic dioxides of actinides HSE06 missed the measured gap by 0.3 eV on average.", "The remaining notes are on the crystal's structure and ground state.", "A partly filled 5f shell has several states in r²SCAN, and a calculation can end in one that is up to 0.1 eV per atom above the lowest, with another gap and another ranking of the magnetic orders.", "r²SCAN puts the filled 5f levels of plutonium too high and the empty ones too low, so the real gap may be much wider than r²SCAN's.", "With spin–orbit coupling a gap in r²SCAN+rVV10 is usually too narrow, so it needn't be nearer the real one than the gap without.", "r²SCAN+rVV10 can choose the wrong magnetic order, or give one to a crystal that really has none."], "caution": "Some of these results are doubtful; see the notes after them.", "values": {"refractive_index_at_long_wavelengths": 2.42, "electronic_permittivity": 5.85, "refractive_index_at_589_nm": 2.55, "refractive_index_at_589_nm_by_polarisation": {"perpendicular to the ab plane": 2.39, "along a": 2.61, "along b": 2.64}, "birefringence_at_long_wavelengths": 0.189, "birefringence_at_589_nm": 0.248, "abbe_number": null, "onset_of_direct_absorption_at_1_per_μm_eV": 2.79, "onset_above_band_gap_eV": 0.12, "onset_of_direct_absorption_at_10_per_μm_eV": 4.11, "direct_absorption_at_589_nm_per_μm": 0, "efficiency_of_an_ideal_solar_cell_0.5_μm_thick_by_direct_absorption_percent": 7.5}, "structure": {"cell": {"a": 7.309, "b": 12.652, "c": 7.273, "beta": 109.51}, "sites": [["Na", "2a", 0, 0, 0], ["Na", "4g", 0, 0.3365, 0], ["Bi", "2d", 0, 0.5, 0.5], ["Pu", "4h", 0, 0.1671, 0.5], ["Se", "4i", 0.2443, 0, 0.738], ["Se", "8j", 0.2473, 0.3328, 0.7389]], "relaxed_in": "r²SCAN+rVV10", "starting_structure": "a calculated one from the Alexandria database"}, "ground_state": {"method": "r²SCAN+rVV10", "program": "dft", "energy_above_hull_meV_per_atom": 0, "magnetic_order": "antiferromagnetic", "kind_of_order_is_decided_in_this_method": false}, "notes_on_the_results": {"notes": ["Every transition is moved up by 1.82 eV, which makes the least direct gap 2.67 eV, as in HSE06. That is also its band gap.", "The transition across r²SCAN+rVV10's least direct gap is forbidden or nearly so: its Kane energy 2|p|²/m is under 0.01 eV. The first transition at that point whose mean Kane energy is 1 eV or more lies 2.21 eV higher.", "Some polarisation reaches 1 per μm at 2.69 eV, and at 2.91 eV all of them do, a spread of 0.22 eV. The first polarisation lies along b and the last nearly perpendicular to the ab plane, 90° apart. In between, the strongest absorption falls back to 0.86 per μm, at 2.76 eV.", "Up to 10 eV, the mean ε₂, smoothed by 0.1 eV, has peaks of 1.1 at 3.4 eV, 4.9 at 4.7 eV, 15 at 6.0 eV and 6.0 at 9.3 eV.", "The mean index rises by 0.1273 from 656 to 486 nm, for an Abbe number of 12.2, which doesn't count, since the crystal absorbs at or near those wavelengths.", "The mean indices, the absorption, its onsets and the efficiency are from n and k averaged over the three principal polarisations, whose permittivities are the eigenvalues of the complex tensor. The electronic permittivity is the mean of those eigenvalues in the static limit, and so needn't be the mean index squared.", "Sunlight (AM1.5G) offers 4.3 mA/cm² above the band gap of 2.67 eV, of which a film 500 nm thick on a mirror, with no reflection at its front, absorbs 3.5. With only the radiative loss of a perfect absorber with that gap, a film's efficiency would be 7.5%. That is as uncertain as the absorption near the edge.", "The shift exceeds the gap that it corrects, so the strength of the absorption near the edge is uncertain. Where that absorption is strong, the index is uncertain too, even at long wavelengths. In a magnet one shift for all transitions is crude, and those within an ion's own shell, which colour many such crystals, are missing. Its magnetic order, with its orbitals, has less symmetry than the given structure, and so adds to any difference between polarisations. Domains, or warmth, would average that part out. With Bi and Pu, spin–orbit coupling could lower the edge by anything from almost nothing to about 1.2 eV, and no value from this spectrum is corrected for that. If p, d or f levels of Bi and Pu form a band edge, spin–orbit coupling mixes them, which can brighten a weak or forbidden transition, though not one that parity forbids, and can shrink the spread between polarisations. r²SCAN+rVV10 misplaces the f levels of Pu, so the transitions from or to them are unreliable.", "The remaining notes are on the crystal's structure and ground state.", "The ground state's moments on plutonium are the spins alone, without the orbital moments that spin–orbit coupling brings. The real moments on plutonium, and their order, may be quite different, or they may vanish.", "In its magnetic order, a distortion shifts atoms by up to 0.01 Å, which is averaged out in the structure that is given.", "The ground state's band edges weren't searched for again with spin–orbit coupling, so its gap with that may be too wide."]}, "run_times": {"this_property": ["HSE06 single point with band energies, 2 runs (48 atoms, 4 k-points, bands at 2 k-points, spin-polarised): 84 min to 4.0 h each on 32 vCPUs (Intel Xeon).", "PBEsol+U single point, 2 runs (48 atoms, 4 k-points, spin-polarised): 36 s to 6.0 min each on 16 vCPUs.", "PBEsol+U search for the lowest filling of the orbitals (48 atoms, 4 k-points, spin-polarised, light settings): 14 min on 16 vCPUs (Intel Xeon).", "r²SCAN+rVV10 single point with independent-particle optics, 2 runs (48 atoms, 48 k-points, spin-polarised): 9.7 min (1 k-point for the optics, 168 empty bands) and 2.8 h (323 empty bands, k·p interpolation between the k-points) on 32 vCPUs (Intel Xeon).", "Together these used 274 vCPU-hours."]}}